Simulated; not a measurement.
{"formula": "AgMo6Se8", "space_group": "R-3", "property": "optical response and colour of a metal", "method": {"name": "r²SCAN", "program": "dft", "known_error": "In our tests on 21 metals, its reflectance near 633 nm missed the measured one by 4 percentage points in the median, but by 19 to 28 in copper, TiN and AuAl₂, and in an earlier test by 38 in VN."}, "notes": ["The spectrum is that of independent particles, without local fields or spin–orbit coupling. The free electrons' damping isn't calculated, but taken as 0.1 eV. The transitions between bands are smeared by 0.1 eV, and their lifetimes, which would smooth peaks and dips, are left out.", "A reflectance is a flat surface's at normal incidence, and the colour is that of its mirror reflection in daylight. They and ε are means over polarisations. The film is free-standing and has that mean ε, and the sunlight is AM1.5G. The sphere is far smaller than the wavelength, and a value for a range is a mean over photon energy. The dip is the lowest clear local minimum from 390 to 750 nm, and its place is only rough.", "The lowest plasmon is taken as the first energy at which ε₁ rises through zero with an ε₂ under 2, or under 5 if that zero is sharp. The strongest peak of energy loss can lie far higher. Over 8 eV ε₁ often grazes zero, so the plasmon can be many eV wide, and another zero could have counted. Its energy hasn't been tested against measurement."], "caution": "The crystal's structure or ground state is in some doubt; see the notes after the results.", "structure": {"cell": {"a": 9.807, "c": 11.345}, "sites": [["Ag", "3a", 0, 0, 0], ["Mo", "18f", 0.0151, 0.1645, 0.4017], ["Se", "6c", 0, 0, 0.2244], ["Se", "18f", 0.0118, 0.3785, 0.253]], "relaxed_in": "r²SCAN", "starting_structure": "a calculated one from the Materials Project"}, "values": {"unscreened_plasma_energy_of_free_electrons_eV": 1.47, "least_unscreened_plasma_energy_over_polarisations_eV": 1.41, "polarisation_of_plasmon_and_onset": "none, as they are those of the mean ε", "lowest_plasmon_eV": 21.61, "interband_onset_eV": null, "reflectance_percent": {"450 nm": 40, "550 nm": 44, "633 nm": 41, "650 nm": 41}, "permittivity_at_633_nm": {"ε1": 16, "ε2": 10}, "dip_in_reflectance": {"wavelength_nm": 490, "reflectance_percent": 37}, "interband_ε2": {"0.5 eV": 27, "0.75 eV": 10, "1 eV": 5.5, "1.25 eV": 5.0, "1.5 eV": 3.5, "2 eV": 11, "3 eV": 14, "5 eV": 13}, "colour_CIELAB": {"L*": 71, "a*": 0, "b*": 3, "C*": 3}, "sunlight_absorbed_by_an_opaque_piece_percent": 61, "daylight_through_a_10_nm_film_percent": 31, "width_of_hyperbolic_range_eV": 0.0, "absorption_of_a_small_sphere_in_water_um2_per_um3": {"400 to 700 nm": 8.0, "700 to 1350 nm": 3.0}, "mean_interband_ε2_from_800_to_2500_nm": 8.5}, "ground_state": {"method": "r²SCAN", "program": "dft", "energy_above_hull_meV_per_atom": 41, "magnetic_order": "none", "kind_of_order_is_decided_in_this_method": false}, "notes_on_the_results": {"notes": ["The free electrons' plasma energy is 1.47 eV (1.5 across c and 1.4 along c). The mean ε₁ first rises through zero at 0.16 eV, but with an ε₂ of 89 that is too damped to count as a plasmon. The lowest zero that is sharp, or has little loss, is the plasmon at 21.61 eV.", "Up to 8 eV, the mean ε₂ of the transitions between bands has local peaks of 15 at 2.2 eV and 16 at 3.4 eV. It is already over 1 at 0.3 eV, the lowest energy that is looked at, so no onset is given. A clear window, in which it stays under 1 just above the plasmon, is looked for only where the plasmon lies under 5 eV.", "At 633 nm, depending on the polarisation, it reflects 42% across c and 39% along c, a contrast of 2 points by the unrounded values.", "Between 0.5 and 5 eV, a small sphere of it in water absorbs with its most prominent peak at 0.85 eV, where its cross-section for each volume is 6.5 μm² per μm³ and ε is 0.83 + 7.4i for the polarisation that absorbs most. By 5 eV that cross-section has risen further, to 40. The sphere's plasmon needs ε₁ near −3.5 and a small ε₂.", "From 0.68 eV to 0.82 eV, ε₁ is negative for one polarisation and positive for another, and that is the widest of several such stretches. But to count as hyperbolic it has to be larger in size than ε₂ in both, and no such range is 0.05 eV wide. Within that stretch it comes nearest at 0.74 eV, where ε is 2.9 + 11i across c and −3.4 + 12i along c.", "The remaining notes are on the crystal's structure and ground state.", "The magnetic order is undecided, since the lowest states are too close to rank with confidence."]}, "run_times": {"this_property": ["r²SCAN single point with independent-particle optics (15 atoms, 196 k-points, 120 empty bands): 1.8 h on 16 vCPUs (AMD EPYC)."]}}